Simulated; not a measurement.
{"formula": "Hf3VGa2N2", "space_group": "P3m1", "property": "plasma frequency and Fermi velocity", "method": {"name": "r²SCAN", "program": "The DFT code and BoltzTraP2 26.3.1", "known_error": "In our tests on 28 metals, its plasma frequencies missed the measured ones by 13% in the median and were mostly too high, most of all in the magnets Fe and FeSn, at 1.7 and 2.6 times the measured."}, "notes": ["BoltzTraP2 interpolated the bands from 654 irreducible k-points. The sums over the Fermi surface are at 300 K, without spin–orbit coupling. The plasma frequency is Drude's, unscreened. All electrons are taken to have one mean free path λ, which isn't calculated. Correlations that make electrons heavier are left out.", "These are the figures of the magnetic order that is given, and can change much with that order.", "The remaining notes are on the crystal's structure and ground state.", "A non-collinear magnetic order, of which none was calculated, may be lower.", "r²SCAN can give a metal moments that are too large, or that the real one lacks, and can choose the wrong order."], "values": {"plasma_frequency_eV": 3.0, "rms_fermi_velocity_1e5_m_per_s": 4.24, "resistivity_times_mean_free_path_1e-16_ohm_m2": 28.0, "lowest_plasma_frequency_eV": 0.69, "highest_plasma_frequency_eV": 3.64, "resistivity_times_mean_free_path_along_best_axis_1e-16_ohm_m2": 19.5, "resistivity_times_mean_free_path_along_worst_axis_1e-16_ohm_m2": 224}, "structure": {"cell": {"a": 3.165, "c": 13.48}, "sites": [["Hf", "1a", 0, 0, 0], ["Hf", "1a", 0, 0, 0.3285], ["Hf", "1b", "1/3", "2/3", 0.5185], ["V", "1b", "1/3", "2/3", 0.8325], ["Ga", "1a", 0, 0, 0.6834], ["Ga", "1b", "1/3", "2/3", 0.165], ["N", "1c", "2/3", "1/3", 0.4237], ["N", "1c", "2/3", "1/3", 0.9068]], "relaxed_in": "r²SCAN", "starting_structure": "a calculated one from the Open Quantum Materials Database"}, "ground_state": {"method": "r²SCAN", "program": "dft", "energy_above_hull_meV_per_atom": 110, "magnetic_order": "antiferromagnetic"}, "notes_on_the_results": {"notes": ["The plasma frequency is 3.64 eV in the ab plane and 0.69 along c, with a root mean square of 3.00. On their own k-mesh, these sums have 0.28 states per eV and atom at the Fermi level.", "The resistivity times λ is 19.5 × 10⁻¹⁶ Ω m² in the ab plane and 224 along c, with a harmonic mean of 28.0."]}, "run_times": {"this_property": ["r²SCAN single point with band energies, 7 runs (16 atoms, 512 k-points, spin-polarised): from 31 s (bands at 48 k-points) to 2.5 min (bands at 654 k-points) on 16 vCPUs, summing to 12 min.", "BoltzTraP2, band interpolation and Boltzmann transport, 4 runs (16 atoms, 22 bands): from 6 s (48 irreducible k-points) to 8 s (654 irreducible k-points) on 4 vCPUs (Intel Xeon), summing to 27 s.", "Together these used 3.2 vCPU-hours."]}}